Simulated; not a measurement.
{"formula": "K6HgSe4", "space_group": "P6_3mc", "property": "piezoelectric response", "method": {"name": "r²SCAN+rVV10, from the Berry phases and stresses of strained cells, the Born charges and the vibrations at Γ, at 0 K, with the response to a field in r²SCAN", "program": "dft", "known_error": "In our tests of r²SCAN on three crystals like wurtzite, d₃₃ was 2 to 20% from the measured one, and a soft crystal's coefficients, or those whose electrons' and atoms' parts largely cancel, can be much further off."}, "notes": ["The coefficients are the independent ones of one domain, in Voigt's notation, with x along a and y in the plane of a and b. e is for a held strain, and d for a free crystal. Both change sign in the inverted crystal.", "The values leave out spin–orbit coupling.", "The remaining notes are on the crystal's structure and ground state.", "The gap in r²SCAN+rVV10 is typically 20 to 30% too narrow, by our tests."], "structure": {"cell": {"a": 10.352, "c": 7.795}, "sites": [["K", "6c", 0.1495, 0.8505, 0], ["K", "6c", 0.4754, 0.5246, 0.3227], ["Hg", "2b", "1/3", "2/3", 0.6974], ["Se", "2b", "1/3", "2/3", 0.0481], ["Se", "6c", 0.1893, 0.8107, 0.5937]], "relaxed_in": "r²SCAN+rVV10", "starting_structure": "a calculated one from the Materials Project"}, "values": {"largest_longitudinal_e_C_per_m2": 0.44, "largest_longitudinal_d_pC_per_N": 37.4, "largest_shear_d_pC_per_N": 39.6, "size_of_hydrostatic_d_pC_per_N": 11.8, "largest_longitudinal_g_mV_m_per_N": 413, "largest_thickness_coupling_k2_percent": 10.9, "largest_shear_thickness_coupling_k2_percent": 13.5, "largest_clamped_film_e31f_C_per_m2": 0.47, "largest_harvesting_figure_GPa": 2.8, "e_C_per_m2": {"e15": 0.05, "e31": 0.17, "e33": -0.44}, "d_pC_per_N": {"d15": 4.9, "d31": 12.8, "d33": -37.4}, "elastic_constants_GPa": {"C11": 39.2, "C12": 19.3, "C13": 15.6, "C33": 22.4, "C44": 9.7}}, "ground_state": {"method": "r²SCAN+rVV10", "program": "dft", "energy_above_hull_meV_per_atom": 0, "magnetic_order": "none"}, "notes_on_the_results": {"notes": ["The longitudinal e is largest in size along c, at −0.44 C/m². Of that, −0.15 comes from the electrons with the atoms held, and −0.29 from the atoms' shifts, to which the vibration at 97 cm⁻¹ (84% K and 15% Se, by kinetic energy) gives −0.16.", "A plate's most nearly longitudinal thickness vibration has a coupling k² of up to 10.9%, with the plate's normal along c. Along it, the static permittivity with the cell held is 7.9, and the stiffness against stretching is 22 GPa. A shear thickness vibration's k² is up to 13.5%, with the normal along any direction 32° from c. Its motion is along (x, y, z) = (0.74, 0.00, −0.67) if the normal lies between x and z, with an e of 0.27 C/m² in size and a stiffness at zero field of 7.1 GPa. The static permittivity along that normal is 7.7.", "In a film that its substrate holds in the plane, the transverse coefficient e₃₁,f, which is the charge on its faces for a stretch in the plane, is up to 0.47 C/m² in size, with the film's normal along c. With that normal, e₃₁,f is +0.47 C/m² for any stretch in the plane. Of the +0.47, +0.17 comes from the electrons with the atoms held, and +0.30 from the atoms' shifts, to which the vibration at 126 cm⁻¹ (59% K and 40% Se, by kinetic energy) gives +0.17. The harvesting figure e₃₁,f²/ε is up to 2.8 GPa, with the normal along c, where the film's relative permittivity is 8.9.", "In size, the largest longitudinal d is 37.4 pC/N, along c. The largest voltage coefficient g of a plate with electrodes on its faces, which is d over the free crystal's permittivity, both along its normal, is 413 mV m/N, along c. The largest shear coefficient of any cut is 39.6 pC/N in size, with the field along any direction 34° from c, and the shear in a plane that contains the field. The hydrostatic coefficient, which is the polarisation that an equal pressure on all sides gives, is 11.8 pC/N in size. For a field along the polar axis, in whichever sense gives the larger result, the least of the three principal strain coefficients is −12.8 pC/N."]}, "run_times": {"this_property": ["r²SCAN+rVV10 finite-difference Γ-point phonons with their ground state (22 atoms, 36 k-points): 3.3 min on 16 vCPUs (AMD EPYC).", "r²SCAN DFPT permittivity and Born charges with their ground state (22 atoms, 36 k-points, further k-points of its own for the field's response): 56 s on 16 vCPUs (AMD EPYC).", "r²SCAN+rVV10 single point with Berry-phase polarisation, 5 runs (22 atoms, 80 k-points): 17 to 44 s each on 16 vCPUs (AMD EPYC), summing to 2.3 min.", "Together these used 1.7 vCPU-hours."]}}